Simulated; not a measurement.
{"subject": "Segregation of Mg in place of Cu to the coincidence interface of Al-terminated θ-CuAl2(001) with TiN(001)", "series": ["Guests in place of Cu at the coincidence interface of Al-terminated θ-CuAl2(001) with TiN(001), in which the guest changes", "Mg in place of Cu at the interfaces of CuAl2 (θ phase), in which the other material or the faces that meet changes"], "method": "Plane-wave PAW r²SCAN, at a cutoff of 510 eV, with no spin–orbit coupling, zero-point energy or entropy. The periodic cell has 136 sites and one guest for every 0.72 nm² of the interface, 8.5 Å from its images. Its size is fixed, and its second interface, whose atoms are held, is 15.1 Å away across the CuAl2. The learned potential PET-MAD proposed forms at the interface from 26 starts. r²SCAN relaxed 2 of those forms, mostly the likeliest to be lowest. The perfect crystal, in a cell of 96 sites, was searched likewise. Throughout, the perfect crystal included, the guest replaces one Cu atom. It may prefer another sort of site, which isn't compared here. A guest beside a vacancy wasn't tried, and a large one may lie lower there. Nor was it tried on the sites of the TiN or inside that, where it may lie lower. Relaxations ran to 0.015 eV/Å, looser than the program's default, on 5 k-points with a Gaussian smearing of 0.25 eV. Each energy is a single point on 35 k-points, at a smearing of 0.15 eV, with a search for lower electronic states, extrapolated to no smearing. In those the program solves a few k-points and interpolates to the rest, which isn't its default, and the search's trials take a coarser mesh. The other cells' meshes are about as dense. The other methods are such single points on r²SCAN's lowest structures, scaled to their own volume of CuAl2: PBEsol (480 eV, lengths × 1.0011) and RPBE (480 eV, lengths × 1.0199). Neighbours are an element's atoms up to 1.25 times as far as its nearest. A Bader charge is left out where the program warned that the basins are ill-defined. A segregation energy is a form's energy less that of the guest's lowest form in the perfect crystal, so a negative one means that the interface binds it. Whether the guest would dissolve or precipitate isn't tested.", "known_errors": "In our tests on 6 cases at interfaces, twice the area moved the lowest segregation energy by 0.04 eV on average (8% of the mean size, and at most 0.11 eV), and the change in the work of separation by 0.07 eV on average (8% of the mean size, and at most 0.18 eV). Harder searches on other potentials found a form over 0.05 eV lower, in the bulk or at the interface, in none of 20 random cases, and on the faces in 4 of 20. None of those tests had a compound wire or SiO2. ", "lab_check": "Too few measurements could be compared to pass or fail our segregation energies at interfaces. Against the only one, a loosely measured enthalpy at Al's interface with Al₂O₃, r²SCAN bound the guest too weakly, by 57% of the measured size.", "clean_interface": {"method": "r²SCAN", "surface_cells_of_wire_and_partner": [1, 4], "angle_between_their_shortest_lattice_vectors_deg": 0.0, "wire_strain_percent": 0, "partner_principal_strains_percent": [0.3, 0.3], "wire_thickness_A": 15.1, "partner_thickness_A": 8.5, "wire_atoms_in_a_full_layer": 12, "wire_atoms_added_at_the_interface": 0, "wires_outer_layers": [{"atoms": 8, "spacing_from_the_partners_first_layer_A": 2.02}, {"atoms": 4, "spacing_from_the_partners_first_layer_A": 3.23}], "pairs_across_the_interface": {"Al-N": {"shortest_A": 1.96, "within_2.3_A": {"pairs_per_nm2": 11.1, "mean_A": 1.96}}, "Al-Ti": {"shortest_A": 2.92, "within_3.37_A": {"pairs_per_nm2": 44.4, "mean_A": 2.97}}, "Cu-N": {"shortest_A": 3.82}, "Cu-Ti": {"shortest_A": 3.28, "within_3.5_A": {"pairs_per_nm2": 5.6, "mean_A": 3.28}}}, "work_of_separation_J_m2": 1.68, "work_of_adhesion_against_a_perfect_face_J_m2": 1.68, "work_of_parting_one_layer_within_the_wire_J_m2": 2.53, "found_by": "learned potentials' searches over translations and the number of the wire's formula units, with the lowest forms relaxed in r²SCAN. The orientation and termination were chosen, and the interface was kept sharp."}, "in_the_perfect_crystal": [{"form": "in place of Cu", "r²SCAN": {"site_without_the_guest": {"neighbours": "2 Cu at a mean 2.40 Å and 8 Al at a mean 2.56 Å", "Voronoi_volume_A3": 12.1}, "guest_to_neighbours_A": {"Cu": [2.4, 2.4], "Al": [2.71, 2.71, 2.71, 2.71, 2.71, 2.71, 2.71, 2.71]}, "guest_Voronoi_volume_A3": 14.0, "largest_move_of_the_host_A": 0.16, "guest_Bader_charge_e": 1.51}}], "at_the_interface": [{"form": "in place of Cu, 2.2 Å from the plane", "such_places_per_nm2": 5.55, "r²SCAN": {"site_without_the_guest": {"neighbours": "8 Al at a mean 2.55 Å, 1 Cu at a mean 2.51 Å and 1 Ti at a mean 3.28 Å", "Voronoi_volume_A3": 13.1}, "guest_to_neighbours_A": {"Cu": [2.42], "Al": [2.61, 2.61, 2.61, 2.62, 2.73, 2.73, 2.73, 2.73]}, "guest_Voronoi_volume_A3": 14.8, "largest_move_of_the_host_A": 0.17, "segregation_energy_eV": 0.15}}], "lowest_form": {"segregation_energy_eV": {"r²SCAN": 0.15, "PBEsol": 0.13, "RPBE": 0.12}, "agreement": "The methods agree on the sign. In r²SCAN, PBEsol and RPBE the guest prefers the bulk. They span 0.03 eV, or 20% of the largest."}, "cohesion": {"method": "The cell is parted between its two materials by 13 Å of vacuum, with a dipole correction, and relaxed. The change in the work of separation is the guest's energy on the faces less that in its lowest form at the interface (Rice and Wang's measure), so a positive one strengthens it and a negative one embrittles it. This is ideal brittle parting, with no plasticity, and it matters only as far as the guest gathers there. r²SCAN relaxed 6 of the potential's forms on the faces. The two materials stay joined at the cell's second interface.", "lab_check": "This sort missed its lab check, of the sign of a guest's effect on adhesion. With the guest in the lowest form that counted on either face, r²SCAN (in some cases r²SCAN+rVV10) had the right sign in 12 of 13 cases where it lowers a measured adhesion, and in 6 of 11 where it raises one (3 of 11 before we found values on oxides' faces unsound, and stopped counting them). With the guest kept on the wire's face those were 9 of 13 and 9 of 11. Most of the measurements are loose, and a bare face can be far more reactive than a real one.", "doubts": ["Some of these results are doubtful; see the notes after them."], "with_the_guest_on_the_face_of_the_wire": {"form": "in place of Cu, 0.5 Å beneath the outermost plane of the face of CuAl2, though open to the vacuum", "r²SCAN": {"site_without_the_guest": {"neighbours": "8 Al at a mean 2.54 Å and 1 Cu at a mean 2.46 Å", "Voronoi_volume_A3": 13.7}, "guest_off_that_site_A": 0.54, "guest_to_neighbours_A": {"Al": [2.68, 2.75, 2.83, 2.87, 2.89, 2.91, 2.98, 3.05, 3.23], "Cu": [2.8]}, "largest_move_of_the_host_A": 1.14, "change_in_work_function_eV": 0.09, "segregation_energy_eV": -0.37}, "change_in_work_of_separation_eV_per_guest": {"r²SCAN": -0.52, "PBEsol": -0.4, "RPBE": -0.42}, "at_this_coverage": {"r²SCAN": {"J_m2": -0.12, "percent_of_the_clean_work": -6.9}}, "agreement": "The methods agree on the sign. In r²SCAN, PBEsol and RPBE it lowers the work of this parting, which may not be the easiest. They span 0.12 eV, or 23% of the largest."}, "with_the_guest_on_the_face_of_the_other_material": "No form there counted, so there's no value, though that parting may be the easier one.", "notes_on_the_results": {"doubts": ["A form that counts on the faces moves three or more of the host's atoms by over 0.6 Å in this narrow cell, so its energy may depend on the coverage. "]}}, "structure": {"about": "The lowest form at the interface, relaxed in r²SCAN, in Å, from the guest outwards. The interface is normal to z.", "cell": [[6.001, 6.001, 0.0], [-6.001, 6.001, 0.0], [0.0, 0.0, 23.593]], "atoms": "Mg 0.00 0.00 0.00; Cu 0.00 0.00 -2.42; Al 1.53 -1.55 1.44; Al -1.57 -1.52 1.44; Al 1.54 1.55 1.44; Al -1.54 1.55 1.44; Al -2.17 -0.96 -1.34; Al 0.96 -2.17 -1.35; Al -0.96 2.17 -1.34; Al 2.17 0.97 -1.34; Ti 0.00 0.00 3.42; N 1.50 -1.50 3.39; N -1.51 -1.50 3.39; N 1.51 1.51 3.39; N -1.51 1.51 3.39; Cu 3.00 -3.00 0.16; Cu -3.00 -3.00 0.15; Al -0.95 -2.05 -3.61; Al 2.06 -0.95 -3.61; Al -0.97 -3.96 -1.24; Al 0.96 2.05 -3.61; Al -2.05 0.96 -3.62; Al -3.96 0.98 -1.24; Al 0.97 3.97 -1.24; Al 3.97 -0.97 -1.24; Ti -0.01 -3.00 3.47; Ti 3.00 0.00 3.47; Ti -3.01 0.01 3.47; Ti 0.00 3.01 3.47; Cu 0.00 0.00 -4.81; Cu -3.00 -2.99 -2.40; Cu 3.00 -2.99 -2.40; Al 1.45 -4.45 1.40; Al 4.45 1.46 1.40; Al -4.47 -1.46 1.40; Al -1.47 4.48 1.40; Al -3.96 -0.95 -3.60; Al 0.96 -3.96 -3.60; Al 3.96 0.96 -3.60; Al -0.95 3.97 -3.60; Ti 3.00 -3.00 3.48; Ti -3.00 -3.00 3.48; N 0.00 0.01 5.50; N -1.50 -4.50 3.37; N 1.50 -4.50 3.37; N 4.50 -1.49 3.37; N -4.51 -1.49 3.37; Ti 1.50 -1.49 5.50; Ti -1.50 -1.49 5.50; Ti 1.50 1.50 5.50; Ti -1.50 1.50 5.50; Cu 6.00 0.00 0.18; N 0.00 -3.00 5.51; N -3.00 0.00 5.52; N 3.00 0.01 5.52; N 0.00 3.01 5.52; Cu -3.00 -2.99 -4.81; Cu 3.00 -2.99 -4.81; Al -2.03 -0.96 -6.02; Al -0.96 2.04 -6.02; Al 2.04 0.97 -6.01; Al 0.97 -2.03 -6.02; Cu 0.00 -6.00 -2.35; Ti 0.00 -5.99 3.48; N -3.00 -2.99 5.52; N 3.00 -2.99 5.52; Cu 0.01 0.01 -7.20; Al -3.95 0.97 -6.00; Al -0.96 -3.95 -6.00; Al 3.96 -0.96 -6.00; Ti -1.50 -4.49 5.50; Ti 1.50 -4.49 5.50; Al 0.96 3.96 -6.00; Ti 4.50 -1.50 5.50; Ti -4.50 -1.49 5.50; Ti 0.00 0.01 7.63; Cu 0.00 -6.00 -4.77; N -1.50 -1.49 7.66; N 1.50 -1.50 7.66; N -1.49 1.51 7.66; N 1.50 1.50 7.66; N 0.00 -5.99 5.52; Ti 0.01 -2.99 7.62; Ti -2.99 0.01 7.62; Ti 0.00 3.00 7.62; Ti 3.00 0.01 7.62; Cu -3.00 -3.00 -7.20; Cu -2.99 3.00 -7.19; Al -0.95 -2.04 -8.40; Al -2.04 0.96 -8.40; Al 2.05 -0.95 -8.40; Al 0.96 2.05 -8.40; Ti -3.00 -2.99 7.63; Ti 3.00 -2.99 7.63; N -1.49 -4.49 7.66; N -4.50 1.50 7.66; N -4.50 -1.50 7.66; N 4.50 -1.49 7.66; Al -3.95 -0.95 -8.39; Al 0.96 -3.95 -8.39; Al 3.96 0.96 -8.39; Al -0.95 3.97 -8.39; Cu 0.01 -5.99 -7.17; Cu 0.01 0.01 -9.58; Ti 0.00 -6.00 7.62; N 0.01 0.01 9.71; Ti -1.50 -1.48 9.73; Ti 1.50 -1.50 9.73; Ti -1.48 1.52 9.73; Ti 1.52 1.50 9.73; N -2.99 0.01 9.69; N 0.01 -2.99 9.69; N 0.01 3.01 9.69; N 3.01 0.01 9.69; Cu -2.99 -2.99 -9.58; Cu 3.01 -2.99 -9.58; N -2.99 -2.99 9.71; N -2.99 3.01 9.71; Ti -1.48 -4.48 9.73; Ti -4.49 1.50 9.73; Ti 4.50 -1.48 9.73; Ti 1.50 4.50 9.73; Al -2.00 -0.99 -10.77; Al 1.00 -2.00 -10.77; Al -0.99 2.01 -10.77; Al 2.01 1.00 -10.77; Cu 0.00 -5.99 -9.57; N -5.99 0.01 9.71; Al -0.99 -3.99 -10.77; Al -3.99 1.00 -10.77; Al 4.00 -0.99 -10.77; Al 1.00 4.00 -10.77; Cu 0.01 0.01 11.63; Cu -2.99 -2.99 11.63; Cu -2.99 3.01 11.63; Cu -5.99 0.01 11.63"}, "run_times": ["relaxations with the learned potential PET-MAD, which propose the guest's sites, 3 runs (96 to 136 atoms): 91 to 209 s each on 16 vCPUs (AMD EPYC, Intel Xeon).", "r²SCAN relaxation, 13 runs (96 to 136 atoms): 94 to 1,063 s each on 8 vCPUs (AMD EPYC, Intel Xeon).", "r²SCAN single point, with a search for lower electronic states, in the DFT code, 2 runs (96 atoms): 359 to 578 s each on 8 vCPUs (AMD EPYC, Intel Xeon).", "PBEsol stresses of the perfect crystal, for its lattice, in the DFT code (6 atoms): 51 s on 16 vCPUs (AMD EPYC).", "PBEsol single point, with a search for lower electronic states, in the DFT code, 2 runs (96 atoms): 130 to 186 s each on 8 vCPUs (AMD EPYC, Intel Xeon).", "RPBE stresses of the perfect crystal, for its lattice, in the DFT code (6 atoms): 49 s on 16 vCPUs (AMD EPYC).", "RPBE single point, with a search for lower electronic states, in the DFT code, 2 runs (96 atoms): 175 to 235 s each on 8 vCPUs (AMD EPYC).", "r²SCAN single point, with a search for lower electronic states, in the DFT code (136 atoms): 794 s on 16 vCPUs (AMD EPYC).", "r²SCAN single point, with a search for lower electronic states, in the DFT code, 4 runs (136 atoms): 40 to 53 s each on one H100.", "PBEsol single point, with a search for lower electronic states, in the DFT code, 3 runs (136 atoms): 24 to 29 s each on one H100.", "PBEsol single point, with a search for lower electronic states, in the DFT code (136 atoms): 371 s on 16 vCPUs (AMD EPYC).", "RPBE single point, with a search for lower electronic states, in the DFT code, 3 runs (136 atoms): 23 to 27 s each on one H100.", "RPBE single point, with a search for lower electronic states, in the DFT code (136 atoms): 401 s on 16 vCPUs (AMD EPYC).", "r²SCAN relaxation, 2 runs (136 atoms): 16 to 18 s each on one H100.", "r²SCAN single point, with a search for lower electronic states, in the DFT code (136 atoms): 48 s on one H200.", "PBEsol single point, with a search for lower electronic states, in the DFT code (136 atoms): 27 s on one H200.", "RPBE single point, with a search for lower electronic states, in the DFT code (136 atoms): 24 s on one H200."]}